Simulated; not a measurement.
{"formula": "Ta2Mo2O11", "space_group": "R-3m", "property": "point defect", "of": {"defect": "O vacancy", "site": ["O", "18h", 0.1615, 0.8385, 0.0751]}, "method": {"name": "HSE06 supercell at one k-point, with the atoms held where r²SCAN+rVV10 left them after a search in PBEsol, and corrected for its size", "program": "VASP 6.6.1, with our DFT code for the band gap and the permittivities, and pydefect 0.10.1 for the correction", "known_error": "Seven anion vacancies' levels were 0.5 eV from measured ones on average."}, "notes": ["In such a compound of Mo and Ta, HSE06's gap may be too wide as well as too narrow, and the levels' depths err with it.", "The remaining notes are on the crystal's structure and ground state.", "In a wide-gap oxide of Ti, V, Nb, Ta, Mo or W, the gap in r²SCAN+rVV10 is typically 0 to 15% below the measured edge of absorption, by our tests.", "With spin–orbit coupling a gap in r²SCAN+rVV10 is usually too narrow, so it needn't be nearer the real one than the gap without."], "caution": "Some of these results are doubtful; see the notes after them.", "structure": {"cell": {"a": 5.639, "c": 24.921}, "sites": [["Ta", "6c", 0, 0, 0.127], ["Mo", "6c", 0, 0, 0.3842], ["O", "6c", 0, 0, 0.3159], ["O", "9d", 0.5, 0, 0.5], ["O", "18h", 0.1615, 0.8385, 0.0751]], "relaxed_in": "r²SCAN+rVV10", "starting_structure": "a calculated one from the Materials Project"}, "values": {"host_band_gap_eV": 4.04, "stable_charges": null, "transition_levels": [{"charges": "+2/+1", "above_valence_band_eV": null, "below_conduction_band_eV": null}, {"charges": "+1/0", "above_valence_band_eV": null, "below_conduction_band_eV": null}]}, "ground_state": {"method": "r²SCAN+rVV10", "program": "our DFT code", "energy_above_hull_meV_per_atom": 16, "magnetic_order": "none"}, "notes_on_the_results": {"notes": ["Charges from +2 to 0 were calculated, in a supercell of 60 atoms whose images lie 10.6 Å apart. There, at one mean-value k-point, away from Γ, VASP relaxed ten defect structures with PBEsol, and then, with r²SCAN+rVV10, the best at each charge that the defect held. A relaxation stops, often at its first step in the second functional, once it is predicted to gain under 4 meV more in the first or 8 meV in the second, and that gain is counted. One that runs out of steps may have up to 50 meV left. The size correction (after Kumagai and Oba) uses a static permittivity taken as 8 to 46 by axis. In our DFT code's perturbation theory with r²SCAN a polar vibration is too near zero in frequency to fix the permittivity, and that vibration is taken as real and very soft. Of three sites it is on the one that is lowest at a charge of +2, by 0.26 and 1.49 eV in PBEsol. Its other charges were started only there, and on another site its levels may differ.", "VASP then ran HSE06 on three of the defect's structures and on the perfect cell, with the atoms held. Those are the states that were stable in r²SCAN or might become so, and the hybrid hasn't tested any other charge. The valence-band top is the perfect cell's highest level, moved by r²SCAN's step from its k-point to the true top, and the gap of 4.0 eV is HSE06's by our DFT code. These values leave out spin–orbit coupling, which narrows the ground state's gap by 0.12 eV.", "As the Fermi level rises through the gap, the defect's charge seems to go from +2 to +1, then 0. (+2/+1) isn't settled: at a charge of +1, the study in r²SCAN, with self-interaction taken out, traps its electron, and the hybrid binds it less than that study does, and by under 0.6 eV if at all, on a structure from that study. (+1/0) isn't settled: at a charge of +1, the study in r²SCAN, with self-interaction taken out, traps its electron, and the hybrid binds it less than that study does, and by under 0.6 eV if at all, on a structure from that study. It isn't known whether the defect can turn negative.", "Counting from the valence-band top, the study from r²SCAN+rVV10's energies, in the same gap, has (+2/+1) at 3.30 eV; (+1/0) not settled. That study's energy at a charge of +1 isn't plain r²SCAN's, whose self-interaction tends to spread a carrier. The trapped electron's energy is taken from its orbital, as calculated in the same structure without that carrier.", "At a charge of +2, one O atom nearby moves 2.8 Å, into the empty site (so that the vacancy is then on that atom's site), and then has 1 Mo at 1.75 Å and 1 Ta at 2.12 Å.", "At a charge of +2, HSE06 leaves a force of 0.7 eV/Å, net of any in the perfect cell, on an atom, so that state might gain up to some tenths of an eV by relaxing. With self-interaction taken out, the study in r²SCAN traps an electron 0.73 eV from the conduction-band bottom, at a charge of +1. Methods can differ by half an eV or more on such a carrier, even on one structure.", "These further numbers aren't settled. A state at a charge of +1 isn't counted, since a carrier is bound less than in r²SCAN with its self-interaction taken out. If it is counted, then by HSE06's own states, at +2, +1 and 0, (+2/+1) lies 0.27 eV below the conduction-band bottom, and (+1/0) lies 0.26 eV inside the conduction band.", "At a charge of +2 the vacancy has moved from the site that is named to a neighbouring one, which may be of another kind. Only the nearest neighbours are listed, so longer bonds may be left out."]}, "run_times": {"this_property": ["Our DFT code, r²SCAN single point, 2 runs (15 atoms): 3 s (49 k-points) and 11 s (196 k-points) on 4 vCPUs (AMD EPYC).", "Our DFT code, r²SCAN single point with band energies, 3 runs (15 atoms): from 5 s (49 k-points, bands at 7 k-points) to 8 s (108 k-points, bands at 4 k-points) on 4 vCPUs (AMD EPYC), summing to 21 s.", "Our DFT code, HSE06 single point with band energies (15 atoms, 25 k-points, bands at 1 k-point): 24 s on 16 vCPUs (AMD EPYC).", "Our DFT code, r²SCAN DFPT Γ-point phonons, permittivity and Born charges with their ground state (15 atoms, 49 k-points, further k-points of its own for the field's response): 27 s on 16 vCPUs (AMD EPYC).", "pydefect, finite-size charge corrections, 13 runs: 2 to 7 s each on 4 vCPUs, summing to 36 s.", "Its runs, timed or not, include those on the perfect crystal, and the semilocal search for the defect's structures."]}}